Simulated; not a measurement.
{"formula": "C10H20ClNO3", "space_group": "Cc", "property": "relaxed structure and formation energy", "method": {"name": "r²SCAN+rVV10", "program": "dft", "known_error": "On molecular and organic crystals with hydrogen in our tests, none with a Hubbard U, it put 14 formation energies 0.1 eV per atom below their measured enthalpies, and made volumes 5% too small, on average. Its competing phases and elements may have used any of our builds. Put on one zero, their energies agreed within 0.13 meV per atom in nine of ten, but about one magnetic run in fifty ended in another state."}, "notes": ["The hull is built from a list of measured and predicted phases of these elements, in the same method. Most of those were relaxed by a learned potential and then loosely by DFT, which in a few left the potential's cell as it was.", "The formation energy leaves out zero-point energy, which matters with so much hydrogen.", "The cohesive energy is relative to free atoms, and not to free molecules.", "An organic compound can lie far above the hull and still keep, since its bonds change only over high barriers.", "The groups are judged by their atoms' distances, and leave out bonds to metals.", "A label such as C1 counts that element's sites, in the structure's order.", "The formation energy is relative to graphite, H₂ molecules, O₂ molecules, N₂ molecules and Cl₂ molecules.", "Our list of phases has no other structure of this formula, so none was compared.", "In a crystal of molecules, the gap in r²SCAN+rVV10 was typically 35 to 45% narrower than by G₀W₀ in our tests."], "structure": {"cell": {"a": 12.145, "b": 8.098, "c": 12.39, "beta": 113.33}, "sites": [["C", "4a", 0, 0.0089, 0], ["C", "4a", 0.0087, 0.1452, 0.5764], ["C", "4a", 0.1328, 0.2187, 0.6118], ["C", "4a", 0.2648, 0.1575, 0.4051], ["C", "4a", 0.2779, 0.4523, 0.8903], ["C", "4a", 0.2863, 0.3061, 0.971], ["C", "4a", 0.3194, 0.2908, 0.2584], ["C", "4a", 0.3729, 0.4211, 0.4579], ["C", "4a", 0.4107, 0.2288, 0.0155], ["C", "4a", 0.4725, 0.1615, 0.4276], ["H", "4a", 0.0024, 0.0989, 0.6571], ["H", "4a", 0.0393, 0.2685, 0.9093], ["H", "4a", 0.0629, 0.0992, 0.057], ["H", "4a", 0.1841, 0.2311, 0.3823], ["H", "4a", 0.1882, 0.4934, 0.3588], ["H", "4a", 0.229, 0.3412, 0.2236], ["H", "4a", 0.2193, 0.2133, 0.9232], ["H", "4a", 0.2464, 0.0506, 0.3474], ["H", "4a", 0.2998, 0.1588, 0.6935], ["H", "4a", 0.2642, 0.3492, 0.0437], ["H", "4a", 0.2922, 0.4086, 0.8133], ["H", "4a", 0.299, 0.1205, 0.4969], ["H", "4a", 0.3203, 0.1725, 0.2169], ["H", "4a", 0.3594, 0.3821, 0.5363], ["H", "4a", 0.3817, 0.377, 0.2456], ["H", "4a", 0.4191, 0.1257, 0.0753], ["H", "4a", 0.4259, 0.1778, 0.9408], ["H", "4a", 0.4538, 0.0471, 0.3775], ["H", "4a", 0.5016, 0.1356, 0.521], ["H", "4a", 0.5007, 0.3815, 0.8608], ["O", "4a", 0.0382, 0.0206, 0.4075], ["O", "4a", 0.1538, 0.3544, 0.5829], ["O", "4a", 0.2175, 0.1143, 0.6782], ["N", "4a", 0.3589, 0.2597, 0.3872], ["Cl", "4a", 0.4701, 0.1922, 0.7283]], "relaxed_in": "r²SCAN+rVV10", "before_relaxation": {"source": "a measured one from the Crystallography Open Database", "space_group": "Cc", "cell": {"a": 12.39, "b": 8.245, "c": 12.809, "beta": 113.98}, "sites": [["C", "4a", 0, 0.0133, 0], ["C", "4a", 0.0076, 0.1357, 0.5752], ["C", "4a", 0.1288, 0.2119, 0.6117], ["C", "4a", 0.2657, 0.1578, 0.4031], ["C", "4a", 0.2798, 0.4627, 0.895], ["C", "4a", 0.2883, 0.3203, 0.9743], ["C", "4a", 0.3275, 0.2872, 0.2659], ["C", "4a", 0.3751, 0.4145, 0.4592], ["C", "4a", 0.4099, 0.2407, 0.0159], ["C", "4a", 0.473, 0.1581, 0.4362], ["H", "4a", 0.0005, 0.098, 0.6403], ["H", "4a", 0.0415, 0.283, 0.9223], ["H", "4a", 0.0575, 0.093, 0.0543], ["H", "4a", 0.1975, 0.215, 0.3733], ["H", "4a", 0.2015, 0.489, 0.3693], ["H", "4a", 0.2325, 0.333, 0.2323], ["H", "4a", 0.2325, 0.234, 0.9323], ["H", "4a", 0.2655, 0.054, 0.3583], ["H", "4a", 0.2715, 0.154, 0.6843], ["H", "4a", 0.2725, 0.374, 0.0403], ["H", "4a", 0.2935, 0.421, 0.8293], ["H", "4a", 0.3005, 0.124, 0.4893], ["H", "4a", 0.3245, 0.188, 0.2373], ["H", "4a", 0.3635, 0.381, 0.5243], ["H", "4a", 0.3815, 0.37, 0.2583], ["H", "4a", 0.4185, 0.152, 0.0663], ["H", "4a", 0.4215, 0.192, 0.9503], ["H", "4a", 0.4545, 0.06, 0.3923], ["H", "4a", 0.4895, 0.141, 0.5143], ["H", "4a", 0.4995, 0.409, 0.8723], ["O", "4a", 0.0357, 0.0182, 0.4104], ["O", "4a", 0.1483, 0.3458, 0.587], ["O", "4a", 0.2137, 0.1105, 0.6744], ["N", "4a", 0.362, 0.2566, 0.3907], ["Cl", "4a", 0.4645, 0.1974, 0.7333]]}}, "values": {"formation_energy_eV_per_atom": -0.359, "energy_above_hull_meV_per_atom": 129, "cohesive_energy_eV_per_atom": 4.32, "band_gap_eV": 5.54, "gap_is_direct": false, "least_direct_gap_eV": 5.55, "density_g_per_cm3": 1.41, "volume_Å3_per_atom": 7.99, "magnetic_order": "none", "covalent_groups_of_non_metals_per_formula_unit": {"C10H20NO3": 1}, "dimensions_of_bonding": 0, "is_polar": true, "nearest_neighbours_Å": {"H–O": 0.98, "C–H": 1.08, "C–O": 1.21, "C–N": 1.49, "H–Cl": 1.96}, "neighbours": {"C1": "1 H at 1.09 Å, 1 O at 1.42 Å and 2 C at 1.53 and 1.54 Å", "C2": "1 H at 1.10 Å and 3 C (2 at 1.52 and 1 at 1.54 Å)", "C3": "2 O at 1.21 and 1.33 Å (124° apart) and 1 C at 1.52 Å", "C4, C7 and C10": "3 H at 1.08 to 1.09 Å and 1 N at 1.49 to 1.50 Å", "C5, C6 and C9": "2 H at 1.09 Å (106 to 107° apart) and 2 C at 1.52 to 1.53 Å (C–C–C 109 to 112°)", "C8": "1 H at 1.09 Å, 2 C at 1.52 and 1.53 Å and 1 N at 1.55 Å", "H1, H2, H3, H4, H5, H6, H7, H8, H10, H11, H12, H13, H14, H15, H16, H17, H18 and H19": "1 C at 1.08 to 1.10 Å", "H9": "1 O at 1.01 Å, facing 1 Cl at 1.96 Å (O–H···Cl 167°)", "H20": "1 O at 0.98 Å, facing 1 Cl at 2.17 Å (O–H···Cl 157°)", "O1 and O3": "1 H at 0.98 to 1.01 Å and 1 C at 1.33 to 1.42 Å", "O2": "1 C at 1.21 Å", "N": "4 C (1 at 1.49, 2 at 1.50 and 1 at 1.55 Å)", "Cl": "1 H at 1.96 Å"}, "lowest_mixture_of_other_formulas": [{"formula": "CH4", "space_group": "I-43m", "share_of_atoms": 0.357, "formation_energy_eV_per_atom": -0.258, "structure_is_from": "the Materials Project"}, {"formula": "H2O", "space_group": "R-3", "share_of_atoms": 0.257, "formation_energy_eV_per_atom": -1.067, "structure_is_from": "the Materials Project"}, {"formula": "C", "share_of_atoms": 0.214}, {"formula": "NH4Cl", "space_group": "P-43m", "share_of_atoms": 0.171, "formation_energy_eV_per_atom": -0.706, "structure_is_from": "the Materials Project"}], "energy_above_that_mixture_meV_per_atom": 129}, "measured": ["Measured at 295 K: a = 12.390 Å, b = 8.245 Å, c = 12.809 Å and β = 113.98° (Brouillette et al., Acta Crystallographica C, 1995; COD 2003525). The relaxed volume is 6.4% smaller. In the measured cell, the relaxed fractional coordinates put every atom but H within 0.12 Å of its measured place, and every H within 0.32 Å. A measured place of H is often rough, above all where it was found with X-rays, which hardly see H and put it too near the atom that it is bonded to."], "notes_on_the_results": {"notes": ["DFT reaches this structure both by itself and after a learned potential has taken the relaxation's first steps. No distortion of lower symmetry was looked for, except any that an order of spins or orbitals brings, so the crystal may be unstable against one.", "Its volume ends 6% smaller than in the measured structure from which it began. The calculation leaves out thermal and zero-point expansion.", "The strongest bonds, judged by their lengths, form separate C₁₀H₂₀O₃N groups and single Cl atoms, and the shortest contact between those is H–Cl at 1.96 Å. Between atoms other than H it is O–Cl at 2.95 Å.", "No moments survive from a start with parallel spins.", "The band gap is indirect, from the zone-boundary point k = (0.5, 0.5, 0) to the zone-boundary point k = (1, 0, 0). The least direct gap lies at the zone-boundary point k = (0.5, 0.5, 0). Here k is in the reciprocal axes of the conventional cell."]}, "run_times": {"relaxation_and_ground_state": ["The learned potential PET-MAD, first guess at the structure, which DFT may not use (70 atoms): 92 s on 4 vCPUs (AMD EPYC).", "r²SCAN+rVV10 single point, 2 runs (70 atoms, 18 k-points, spin-polarised): 14 to 18 s each on 16 vCPUs (AMD EPYC).", "r²SCAN+rVV10 relaxation, 4 runs (70 atoms): from 13 s (15 k-points, 3 steps) to 67 s (18 k-points, 12 steps) on 16 vCPUs, summing to 2.3 min.", "r²SCAN+rVV10 single point with band energies, 2 runs (70 atoms, 24 k-points): 43 s (bands at 52 k-points) and 55 s (bands at 48 k-points) on 16 vCPUs.", "Together these used 77 vCPU-minutes."]}}